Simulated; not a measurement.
{"formula": "TlBr2Cl", "space_group": "Pnna", "property": "Bader charges", "method": {"name": "r²SCAN+rVV10, with Bader's analysis of the density", "program": "our DFT code", "known_error": "In our tests on over 100 crystals, our DFT code's and VASP's mean charges of an element differed by 0.01 e in the median, and by about 0.3 e at most, in perchlorates, where our DFT code's match a calculation with all the electrons."}, "notes": ["A Bader charge is not an oxidation state: in a salt it's usually smaller, and in an alloy it also counts how the atoms share the space.", "Our own script averages the atoms' charges, and gives any maximum of the density on a bond between two like atoms of a non-metal or metalloid to those atoms.", "The values leave out spin–orbit coupling.", "The remaining notes are on the crystal's structure and ground state.", "The gap of a halide in r²SCAN+rVV10 is typically 25 to 35% too narrow, by our tests."], "structure": {"cell": {"a": 6.679, "b": 6.23, "c": 11.472}, "sites": [["Tl", "4c", 0.25, 0, 0.0956], ["Br", "8e", 0.0753, 0.2498, 0.9142], ["Cl", "4d", 0.0712, 0.25, 0.25]], "relaxed_in": "r²SCAN+rVV10", "starting_structure": "a calculated one from the Alexandria database"}, "values": {"mean_charges_e": {"Tl": 1.23, "Br": -0.35, "Cl": -0.52}, "mean_basin_volumes_Å3": {"Tl": 19.0, "Br": 34.8, "Cl": 30.6}}, "ground_state": {"method": "r²SCAN+rVV10", "program": "our DFT code", "energy_above_hull_meV_per_atom": 11, "magnetic_order": "none"}, "run_times": {"this_property": ["Our DFT code, r²SCAN+rVV10 single point with Bader charges (16 atoms, 90 k-points): 12 s on 16 vCPUs (Intel Xeon)."]}}